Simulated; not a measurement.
{"material": "amorphous Ti₆₃W₂₃B₁₄", "nominal_atomic_percent": {"B": 14.0, "Ti": 63.0, "W": 23.0}, "how_its_cells_were_made": "The learned potential PET-MAD-S 1.6 cooled 6 melts of about 100 atoms (starting temperature 4000 to 4400 K) at 110 to 120 K/ps, with its pressure corrected to DFT's, to 45% of their starting temperature, and then to 300 K in a few ps. VASP, in r²SCAN at one k-point, without spin, then relaxed each glass's atoms and volume at 0 K. So fast a quench leaves more disorder than a real glass has, and the composition may really crystallise or unmix.", "cell": "Number 6 of 6. One cell's values scatter about the glass's.", "atoms_in_the_cell": {"B": 14, "Ti": 63, "W": 23}, "structure": {"method": "A learned potential's quench, relaxed in r²SCAN by VASP.", "cubic_cell_side_angstrom": 11.526, "positions_angstrom": {"B": [[9.98, 4.36, 5.32], [7.36, 6.37, 3.6], [5.75, 6.38, 4.58], [4.47, 5.09, 3.9], [8.81, 7.21, 4.29], [10.36, 10.23, 2.81], [5.29, 5.04, 5.55], [2.45, 10.33, 5.11], [6.41, 2.01, 4.57], [0.65, 9.57, 10.76], [0.1, 11.09, 11.31], [8.03, 9.61, 8.65], [8.05, 1.79, 7.66], [3.4, 1.52, 6.33]], "Ti": [[10.45, 9.34, 0.75], [3.23, 10.92, 7.06], [6.86, 8.44, 4.61], [9.7, 9.34, 4.83], [2.27, 0.44, 10.92], [10.36, 1.09, 7.79], [3.26, 8.22, 7.49], [3.98, 8.12, 0.61], [4.28, 2.3, 8.27], [5.28, 4.76, 10.66], [10.3, 0.47, 4.3], [0.91, 10.56, 8.73], [7.47, 9.67, 11.35], [1.7, 9.75, 1.18], [8.62, 2.38, 5.36], [2.97, 1.65, 2.27], [4.57, 2.06, 11.28], [9.86, 10.6, 9.84], [5.66, 1.18, 2.49], [5.84, 9.56, 2.27], [3.26, 6.48, 9.67], [5.68, 8.36, 9.35], [5.33, 6.73, 2.44], [1.68, 1.46, 8.01], [4.69, 10.85, 0.37], [7.26, 0.16, 9.11], [0.45, 0.53, 2.02], [3.35, 10.53, 2.84], [9.13, 2.24, 9.85], [8.52, 4.84, 10.39], [10.04, 3.61, 0.85], [4.7, 3.86, 1.93], [4.32, 2.99, 4.91], [10.31, 6.69, 5.99], [9.96, 6.52, 0.56], [4.12, 8.71, 4.85], [1.18, 8.23, 5.62], [11.51, 2.71, 5.85], [1.27, 3.01, 0.76], [3.19, 6.06, 5.48], [2.91, 5.38, 0.69], [7.83, 5.56, 5.71], [6.52, 3.49, 6.66], [7.14, 3.06, 0.48], [9.67, 0.71, 0.66], [2.37, 7.14, 2.93], [0.36, 5.18, 10.67], [8.35, 2.21, 2.78], [6.0, 0.96, 6.72], [5.98, 9.85, 7.06], [2.81, 9.12, 10.01], [8.7, 7.87, 9.93], [8.27, 10.78, 2.3], [7.25, 11.36, 4.56], [4.56, 11.27, 9.35], [11.0, 7.59, 3.12], [8.04, 7.93, 7.16], [2.61, 3.71, 9.81], [0.15, 7.85, 9.42], [8.2, 7.96, 2.14], [1.31, 6.03, 7.56], [0.06, 3.65, 8.45], [6.93, 5.73, 8.66]], "W": [[4.53, 0.11, 4.75], [2.33, 3.62, 6.6], [11.15, 2.92, 3.26], [0.82, 9.94, 3.66], [0.05, 1.59, 10.29], [7.56, 5.41, 1.46], [1.89, 1.07, 4.74], [7.0, 0.63, 0.17], [8.52, 10.98, 6.84], [5.57, 7.04, 6.74], [9.44, 5.2, 3.32], [0.39, 10.98, 6.17], [6.57, 4.18, 3.78], [9.85, 6.05, 8.49], [4.4, 4.89, 7.76], [9.1, 3.84, 7.47], [0.41, 5.3, 1.98], [1.19, 7.4, 0.36], [6.53, 7.06, 11.39], [6.64, 2.8, 9.26], [10.34, 9.16, 7.55], [0.57, 5.36, 4.81], [2.29, 4.07, 3.47]]}}, "density": {"method": "The volume that VASP's r²SCAN gave after the learned potential's quench.", "known_error": "Against 31 measured amorphous metals it was 3% high on average, and its root-mean-square error in a change was 9%.", "g_per_cm3": 8.02}, "resistivity": {"method": "Calculated by the Kubo–Greenwood formula, in r²SCAN without spin, by our plane-wave PAW DFT code, at 500 eV on a shifted 3×3×3 mesh. The formula's delta function is broadened to a half-width of 0.1 eV at 1/e of its height. The conductivity is averaged over the axes. The structure is VASP's relaxed one, with no thermal motion, so the temperature enters only by the Fermi function. Spin–orbit coupling, localisation beyond the cell, and a real sample's impurities, voids and surfaces are left out.", "known_error": "It narrowly missed our bar on 93 measured amorphous metals with under 40% of Mn, Fe and Co. It was about 10% low on average, and the root-mean-square error of the logarithm was 26% (32% among films), against 53% for one constant. By a split made afterwards, the 71 that are based on transition metals give 21% against 28%, with 83% of clearly different pairs in the right order, where our bar is 85%. All ten that measure over 300 µΩ cm came out at 0.4 to 0.7 of that. Only one of the 93 held nitrogen, and none was a boride or phosphide of an early transition metal.", "cautions": ["Some of these results are doubtful; see the notes after them."], "at_300_k_microohm_cm": 184.0, "at_other_broadenings_microohm_cm": {"0.05 eV": 193.0, "0.2 eV": 173.0, "0.4 eV": 163.0}, "notes_on_the_results": {"cautions": ["In this cell, the program found no broadening at which the conductivity is level at 300 K.", "Among the checked alloys that were calculated at 100 to 200 µΩ cm, one constant did as well as this method (22%), so a small difference from another such alloy may not be real."]}}, "density_of_states": {"method": "Our sums over the same levels, in r²SCAN without spin, by our plane-wave PAW DFT code, each broadened by exp(−x²/s²) with s = 0.15 eV, and counting both spins.", "known_error": "It wasn't checked against measurements. A measured Sommerfeld coefficient is larger than the bare one, by the electrons' coupling to vibrations and spins.", "at_the_fermi_level_per_ev_and_atom": 0.9}, "run_times": ["r²SCAN ground state and Kubo–Greenwood sums in our DFT code (100 atoms): 264 s on 16 vCPUs (AMD EPYC)."]}